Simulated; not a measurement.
{"formula": "Sr6CdZr(BO3)6", "space_group": "R-3", "property": "orbital make-up of the electronic states", "method": {"name": "r²SCAN, with Löwdin's projections of the states", "program": "our DFT code", "known_error": "In our tests on 61 crystals, our DFT code and VASP agreed within 0.05 eV on a centre and 1 point on a share nine times in ten, but another choice of orbitals often changes a share by 10 to 60% of itself, and typically moves a centre by 0.1 eV, or by 0.3 for an early metal's d and 0.7 for a metal's p."}, "notes": ["Our DFT code projects the states on free atoms' orbitals, made orthogonal by Löwdin's method, and our own script averages over energy, so counts and shares are approximate.", "A shell's centre is the mean energy of the middle 80% of its filled states, over all its element's atoms, and its marks are the means around their 10% and 90% points. Its count includes its share of the bonds, so a formally empty shell has one too.", "What a shell has below the lowest energy that is counted, as in the 2s bands of N, O and F, is left out, so its count can be short.", "In our tests against measurement (in arXiv:1505.05245 and arXiv:2007.11150), r²SCAN put the d states of Zn and Cd 1.6 to 3.2 eV too high.", "Energies are from the valence-band top, and states are counted down to −12 eV, or −17 for Cd 4d. A shell may have gaps between its marks, so its centre is a mean and needn't be a level. Weight in a distant band can pull a mark far out, and the centre too.", "The shares of the highest filled and the lowest empty state are means over any states that are degenerate with them. Those within 0.3 eV can differ, since a flatter band nearby can outweigh that state.", "The rest of the states lies in shells that aren't named, such as most elements' outer s, or in no orbital, as between the atoms. At the lowest empty state it is so large that the named shells are a poor description. Most metals' empty p shells aren't projected on, so their neighbours' counts and shares take in part of that weight.", "The empty d shell of Sr is projected on for the shares, and not for the counts.", "The d shell of Sr is wide enough to take in part of the neighbours' states, so its weight in the filled states can be too high.", "The remaining notes are on the crystal's structure and ground state.", "The gap in r²SCAN is typically 20 to 30% too narrow, by our tests."], "structure": {"cell": {"a": 12.232, "c": 9.343}, "sites": [["Sr", "18f", 0.0346, 0.4669, 0.3131], ["Cd", "3a", 0, 0, 0], ["Zr", "3b", 0, 0, 0.5], ["B", "18f", 0.0602, 0.1954, 0.2358], ["O", "18f", 0.0087, 0.265, 0.188], ["O", "18f", 0.0315, 0.8667, 0.1527], ["O", "18f", 0.0456, 0.1605, 0.381]], "relaxed_in": "r²SCAN", "starting_structure": "a calculated one from the Materials Cloud three-dimensional crystals database, as copied in the data set Massive Atomic Diversity"}, "values": {"filled_shells": {"Cd 4d": {"electrons_per_atom": 10.0, "centre_eV": -5.98, "lower_mark_eV": -6.5, "upper_mark_eV": -4.0}, "Zr 4d": {"electrons_per_atom": 1.8, "centre_eV": -4.02, "lower_mark_eV": -6.3, "upper_mark_eV": -1.5}, "B 2p": {"electrons_per_atom": 1.0, "centre_eV": -4.04, "lower_mark_eV": -5.3, "upper_mark_eV": -2.6}, "O 2p": {"electrons_per_atom": 5.1, "centre_eV": -2.37, "lower_mark_eV": -5.2, "upper_mark_eV": -0.4}}, "shares_within_0.3_eV_of_the_valence_band_top_percent": {"O 2p": 94, "Sr 4d": 3, "Cd 4d": 1, "the rest": 2}, "shares_within_0.3_eV_of_the_conduction_band_bottom_percent": {"Zr 4d": 72, "O 2p": 13, "Sr 4d": 5, "B 2p": 4, "the rest": 6}, "shares_of_the_highest_filled_state_percent": {"O 2p": 96, "Sr 4d": 2, "Cd 4d": 1, "the rest": 2}, "shares_of_the_lowest_empty_state_percent": {"Zr 4d": 40, "O 2p": 7, "Sr 4d": 3, "B 2p": 2, "the rest": 48}}, "ground_state": {"method": "r²SCAN", "program": "our DFT code", "energy_above_hull_meV_per_atom": 0, "magnetic_order": "none"}, "run_times": {"this_property": ["Our DFT code, r²SCAN single point with density of states, 2 runs (32 atoms, 4×4×4 k-mesh, 8×8×8 k-mesh for the density of states): 44 to 46 s each on 16 vCPUs (AMD EPYC).", "Of these, the runs added for the analysis of the shells (methods run: r²SCAN) used 12 vCPU-minutes.", "Of these, the runs added for the analysis of the band edges (methods run: r²SCAN) used 12 vCPU-minutes.", "A calculation may also rest on runs that weren't added for it."]}}